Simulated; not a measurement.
{"formula": "SrAuScSe3", "space_group": "Cmcm", "property": "band gap", "method": {"name": "HSE06, without phonons or spin–orbit coupling, but for the values that name the coupling", "program": "dft", "known_error": "In our tests on 150 semiconductors to which it gave 1 to 4 eV, HSE06 missed the measured gap by 0.3 eV on average, and was up to about 1 eV too narrow in ionic ones."}, "notes": ["The change that spin–orbit coupling makes to the gap is from HSE06 made self-consistent with it.", "In our tests on 16 gaps under 4 eV, HSE06 with the coupling was 0.2 eV narrower than measured on average, and it can be 1 eV narrower in an ionic crystal.", "Coordinates of k are in the reciprocal axes of the conventional cell."], "values": {"band_gap_eV": 1.72, "gap_type": "indirect", "valence_top_at": "Γ", "conduction_bottom_at": "zone-boundary point k = (0, 1, 0)", "least_direct_gap_eV": 1.84, "least_direct_gap_at": "zone-boundary point k = (0, 1, 0)", "band_gap_with_spin_orbit_eV": 1.65, "least_direct_gap_with_spin_orbit_eV": 1.79}, "structure": {"cell": {"a": 4.047, "b": 13.608, "c": 10.474}, "sites": [["Sr", "4c", 0, 0.2427, 0.25], ["Au", "4c", 0, 0.5415, 0.25], ["Sc", "4a", 0, 0, 0], ["Se", "4c", 0, 0.9155, 0.25], ["Se", "8f", 0, 0.3633, 0.5421]], "relaxed_in": "r²SCAN", "starting_structure": "a calculated one from the Open Quantum Materials Database"}, "ground_state": {"method": "r²SCAN", "program": "dft", "energy_above_hull_meV_per_atom": 109, "band_gap_eV": 1.19, "band_gap_with_spin_orbit_eV": 1.13, "magnetic_order": "none"}, "run_times": {"this_property": ["HSE06 single point with band energies (12 atoms, 81 k-points, bands at 7 k-points): 58 s on 16 vCPUs (Intel Xeon).", "HSE06 single point (12 atoms, 12 k-points): 17 s on 16 vCPUs (Intel Xeon).", "HSE06+SOC single point (12 atoms, 12 k-points): 79 s on 16 vCPUs (Intel Xeon).", "Together these used 41 vCPU-minutes."]}}